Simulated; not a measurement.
{"formula": "SrBi2FeO6", "space_group": "R3", "property": "magnetic moments under pressure", "method": {"name": "r²SCAN+U (U = 2.5 eV on Fe), from cells of slightly less and more volume with the shape and atoms relaxed, at 0 K", "program": "dft", "known_error": "In our tests of r²SCAN on three strongly magnetic metals, the net moment's fall with pressure was within 12% of the measured one in two of them, but three times too small in YFe₂, and in 29 crystals whose d ln m/d ln V was 1 or more, another meta-GGA found no magnetic order in half, and typically differed by a factor of two in the rest."}, "notes": ["The values leave out spin–orbit coupling.", "The remaining notes are on the crystal's structure and ground state.", "r²SCAN+U can choose the wrong magnetic order, or give one to a crystal that really has none."], "caution": "The crystal's structure or ground state is in some doubt; see the notes after the results.", "values": {"log_moment_slope_with_log_volume": 0.05, "hydrostatic_bulk_modulus_GPa": 110}, "structure": {"cell": {"a": 5.776, "c": 15.209}, "sites": [["Sr", "3a", 0, 0, 0], ["Bi", "3a", 0, 0, 0.2195], ["Bi", "3a", 0, 0, 0.7299], ["Fe", "3a", 0, 0, 0.5194], ["O", "9b", 0.0513, 0.3333, 0.126], ["O", "9b", 0.084, 0.7021, 0.2827]], "relaxed_in": "r²SCAN+U (U = 2.5 eV on Fe)", "starting_structure": "a calculated one from the Alexandria database"}, "ground_state": {"method": "r²SCAN+U", "program": "dft", "energy_above_hull_meV_per_atom": 132, "magnetic_order": "ferromagnetic", "kind_of_order_is_decided_in_this_method": false}, "notes_on_the_results": {"notes": ["With 2% less and more volume (steps of 0.02 in ln V), and the shape and atoms relaxed, in the same magnetic order, the pressure changes by +2.24 and −2.15 GPa, which is a bulk modulus of 110 GPa. Each 1% of volume changes a by 0.19% and c by 0.61%.", "The integral of the spin density's size, which is 0.52 μB per atom, changes by −0.09% when squeezed and by +0.10% when stretched, so d ln m/d ln V is 0.05. The net moment changes by −0.001 and +0.002 μB per formula unit.", "The remaining notes are on the crystal's structure and ground state.", "The magnetic order is undecided, since the lowest states are too close to rank with confidence.", "The gap depends on the order: in r²SCAN+U and on the same k-points, another state, with opposed spins and no net moment, has a gap of 0.46 eV.", "The Fe ions lie on a symmetry axis and, by a rough count from the net moment, may have their d level partly filled, and no run started from a Jahn–Teller distortion that alternates from ion to ion. So r²SCAN+U could have missed a gap that needs such a distortion, or an order of the orbitals or charges.", "The crystal comes out as a metal with its U, which suits insulators: a U favours moments, and an order of charges or orbitals that would open a gap can be missed."]}, "run_times": {"this_property": ["r²SCAN+U relaxation in a fixed cell, 7 runs (10 atoms, 9×9×9 k-mesh, spin-polarised): from 37 s (3 steps) to 64 s (5 steps) on 16 vCPUs (AMD EPYC), summing to 5.7 min."]}}